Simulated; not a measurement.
{"formula": "KCd(NO2)3", "space_group": "R3", "property": "piezoelectric response", "method": {"name": "r²SCAN, from the Berry phases and stresses of strained cells, the Born charges and the vibrations at Γ, at 0 K", "program": "dft", "known_error": "In our tests of r²SCAN on three crystals like wurtzite, d₃₃ was 2 to 20% from the measured one, and a soft crystal's coefficients, or those whose electrons' and atoms' parts largely cancel, can be much further off."}, "notes": ["The coefficients are the independent ones of one domain, in Voigt's notation, with x along a and y in the plane of a and b. e is for a held strain, and d for a free crystal. Both change sign in the inverted crystal.", "The remaining notes are on the crystal's structure and ground state.", "The gap in r²SCAN is typically 20 to 30% too narrow, by our tests."], "caution": "The crystal's structure or ground state is in some doubt; see the notes after the results.", "values": {"largest_longitudinal_e_C_per_m2": 0.29, "largest_longitudinal_d_pC_per_N": 12.4, "largest_shear_d_pC_per_N": 25.2, "size_of_hydrostatic_d_pC_per_N": 3.4, "largest_longitudinal_g_mV_m_per_N": 168, "largest_thickness_coupling_k2_percent": 2.3, "largest_shear_thickness_coupling_k2_percent": 6.9, "largest_clamped_film_e31f_C_per_m2": 0.35, "largest_harvesting_figure_GPa": 1.7, "e_C_per_m2": {"e11": 0.21, "e14": 0.02, "e15": -0.14, "e22": -0.01, "e31": -0.07, "e33": -0.2}, "d_pC_per_N": {"d11": 11.1, "d14": -7.0, "d15": -9.1, "d22": -3.1, "d31": 1.4, "d33": -6.2}, "elastic_constants_GPa": {"C11": 51.4, "C12": 27.5, "C13": 28.8, "C33": 45.0, "C44": 20.0, "C14": 7.4, "C15": 0.0}}, "structure": {"cell": {"a": 7.589, "c": 9.032}, "sites": [["K", "3a", 0, 0, 0], ["Cd", "3a", 0, 0, 0.4726], ["N", "9b", 0.1676, 0.3882, 0.317], ["O", "9b", -0.0004, 0.2331, 0.289], ["O", "9b", 0.1146, 0.7385, 0.4253]], "relaxed_in": "r²SCAN", "starting_structure": "a measured one from the Crystallography Open Database"}, "ground_state": {"method": "r²SCAN", "program": "dft", "energy_above_hull_meV_per_atom": 112, "magnetic_order": "none"}, "notes_on_the_results": {"notes": ["The longitudinal e is largest in size along (x, y, z) = (−0.89, 0.00, 0.45), at −0.29 C/m². Of that, +0.10 comes from the electrons with the atoms held, and −0.39 from the atoms' shifts.", "A plate's most nearly longitudinal thickness vibration has a coupling k² of up to 2.3%, with the plate's normal along (x, y, z) = (0.35, 0.85, 0.38). Along it, the static permittivity with the cell held is 7.6, and the stiffness against stretching is 52 GPa. A shear thickness vibration's k² is up to 6.9%, with the normal along (x, y, z) = (0.80, 0.57, 0.19). Its motion is along (x, y, z) = (−0.63, 0.73, 0.27), with an e of 0.21 C/m² in size and a stiffness at zero field of 9.1 GPa. The static permittivity along that normal is 7.7.", "In a film that its substrate holds in the plane, the transverse coefficient e₃₁,f, which is the charge on its faces for a stretch in the plane, is up to 0.35 C/m² in size, with the film's normal along (x, y, z) = (−0.97, 0.00, 0.22). With that normal, e₃₁,f is +0.35 C/m² for a stretch along (x, y, z) = (−0.02, 1.00, −0.07), against +0.13 for one across that. Of the +0.35, −0.22 comes from the electrons with the atoms held, and +0.57 from the atoms' shifts. The harvesting figure e₃₁,f²/ε is up to 1.7 GPa, with the normal along (x, y, z) = (−0.97, 0.00, 0.24), where the film's relative permittivity is 7.9.", "In size, the largest longitudinal d is 12.4 pC/N, along (x, y, z) = (0.41, 0.88, 0.22). The largest voltage coefficient g of a plate with electrodes on its faces, which is d over the free crystal's permittivity, both along its normal, is 168 mV m/N, along (x, y, z) = (0.41, 0.88, 0.25). The largest shear coefficient of any cut is 25.2 pC/N in size, with the field along (x, y, z) = (0.82, 0.56, 0.14), and the shear in a plane that contains the field. The hydrostatic coefficient, which is the polarisation that an equal pressure on all sides gives, is 3.4 pC/N in size. For a field along the polar axis, in whichever sense gives the larger result, the least of the three principal strain coefficients is −1.4 pC/N.", "The remaining notes are on the crystal's structure and ground state.", "Learned potentials relaxed some other structures of this formula and put them higher, and DFT didn't calculate them, so one may still be lower."]}, "run_times": {"this_property": ["r²SCAN DFPT Γ-point phonons, permittivity and Born charges with their ground state (11 atoms, 108 k-points, further k-points of its own for the field's response): 30 s on 16 vCPUs (Intel Xeon).", "r²SCAN single point with Berry-phase polarisation, 5 runs (11 atoms, 5×5×5 k-mesh): 12 to 27 s each on 4 vCPUs (Intel Xeon), summing to 1.8 min.", "Together these used 15 vCPU-minutes."]}}